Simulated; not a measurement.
{"formula": "ScSnF5", "space_group": "C2/c", "property": "Mössbauer parameters", "of": {"nucleus": "119Sn"}, "method": {"name": "r²SCAN", "program": "dft", "known_error": "In our tests its isomer shifts missed 27 measured ones by 0.12 mm/s on average, and its splittings were typically a quarter off, and too large for tin(II)."}, "notes": ["The parameters are for atoms at rest. Velocities are for the γ ray of 23.87 keV. The splitting has the sign of eQVzz, for the excited level's tabulated quadrupole moment Q of −132 mb (Stone, IAEA, INDC(NDS)-0833, 2021).", "The isomer shift is against CaSnO₃ or SnO₂, from the density at the nucleus by a straight line that is fitted to the measured shifts of 27 sites. How well it ranks similar crystals hasn't been tested.", "Spin–orbit coupling is left out, which can move the gradients at and beside Sn. In our tests it moved some heavy elements' by next to nothing, and Bi's in Bi₂Se₃ by over half.", "The remaining notes are on the crystal's structure and ground state.", "The gap of a halide in r²SCAN is typically 25 to 35% too narrow, by our tests."], "caution": "The crystal's structure or ground state is in some doubt; see the notes after the results.", "values": {"sites": {"Sn": {"isomer_shift_mm_per_s": 3.72, "quadrupole_splitting_mm_per_s": 1.43, "Vzz_1e21_V_per_m2": -16.4, "asymmetry": 0.57, "Vzz_axis": "along b"}}}, "structure": {"cell": {"a": 8.151, "b": 7.358, "c": 7.788, "beta": 105.13}, "sites": [["Sc", "4a", 0, 0, 0], ["Sn", "4e", 0, 0.5266, 0.25], ["F", "4e", 0, 0.0774, 0.25], ["F", "8f", 0.0662, 0.2558, 0.6008], ["F", "8f", 0.2442, 0.0683, 0.0531]], "relaxed_in": "r²SCAN", "starting_structure": "a calculated one from the Alexandria database"}, "ground_state": {"method": "r²SCAN", "program": "dft", "energy_above_hull_meV_per_atom": 34, "magnetic_order": "none"}, "notes_on_the_results": {"notes": ["By Löwdin's projections, Sn's valence shell holds 1.81 s and 1.02 p electrons, of which the p orbital along the axis of Vzz holds 0.45 electrons, and the two across it 0.28 each on average. These counts move charge from anions to cations, so they compare only between sites with like neighbours, and to about 0.03 electron. In our tests an imbalance of under 0.2 electron followed the gradient poorly. In a few test crystals an s electron was worth about +3.6 mm/s of shift, and a p electron −0.4.", "The remaining notes are on the crystal's structure and ground state.", "The crystal's relaxation moved far from the starting structure."]}, "run_times": {"this_property": ["r²SCAN single point with electric field gradients (14 atoms, 192 k-points): 6 s on 16 vCPUs (AMD EPYC).", "r²SCAN single point (14 atoms, 192 k-points): 18 s on 16 vCPUs (Intel Xeon).", "Together these used 6.4 vCPU-minutes."]}}